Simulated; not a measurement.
{"formula": "Sr4Ta2O9", "space_group": "P6_3/m", "property": "spin–orbit splittings at the band edges", "method": {"name": "r²SCAN with spin–orbit coupling", "program": "dft", "known_error": "In our tests on 11 semiconductors with no atom heavier than tellurium, r²SCAN's split-off energies were typically 5% under the measured ones (in Carrier and Wei, arXiv:cond-mat/0403409), while its gaps are usually too narrow, and its spin splittings have had only one test against measurement (Sakano et al., arXiv:1205.3005)."}, "notes": ["The bands, and so the gap, were made self-consistent with spin–orbit coupling, with no atom moved.", "The crystal has an inversion, which with time reversal keeps every level twofold, so no band's spins are split.", "The remaining notes are on the crystal's structure and ground state.", "In a wide-gap oxide of Ti, V, Nb, Ta, Mo or W, the gap in r²SCAN is typically 0 to 15% below the measured edge of absorption, by our tests."], "values": {"r²SCAN_gap_without_the_coupling_eV": 4.88, "r²SCAN_gap_with_the_coupling_eV": 4.85, "valence_top_at": "M", "conduction_bottom_at": "Γ", "valence_spin_splitting_meV": 0, "valence_spin_splitting_coefficient_α_eV_Å": 0, "conduction_spin_splitting_meV": 0, "conduction_spin_splitting_coefficient_α_eV_Å": 0}, "measured": ["Measured on Sr4Ta2O9 (cubic): band gap 4.81 eV (powder)."], "structure": {"cell": {"a": 5.886, "c": 15.69}, "sites": [["Sr", "2a", 0, 0, 0.25], ["Sr", "2b", 0, 0, 0], ["Sr", "4f", "1/3", "2/3", 0.1374], ["Ta", "4f", "1/3", "2/3", 0.6548], ["O", "6h", 0.4496, 0.04, 0.25], ["O", "12i", 0.0823, 0.3505, 0.6029]], "relaxed_in": "r²SCAN", "starting_structure": "a calculated one from the Materials Project"}, "ground_state": {"method": "r²SCAN", "program": "dft", "energy_above_hull_meV_per_atom": 7, "magnetic_order": "none"}, "notes_on_the_results": {"notes": ["Without the coupling, neither edge is a threefold level that lies clear of the other bands, so no split-off energy is given.", "The remaining notes are on the crystal's structure and ground state.", "The crystal's relaxation began in space group P-1 with 30 atoms in the primitive cell, and ended within 0.03 Å of the higher symmetry of space group P6_3/m.", "The crystal lies 7 meV per atom above another structure of this formula, one from Alexandria in space group P2_1/c."]}, "run_times": {"this_property": ["r²SCAN+SOC single point with band energies (30 atoms, 24 k-points, with a search for the band edges over many further k-points): 46 s on 16 vCPUs (AMD EPYC)."]}}